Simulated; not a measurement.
{"formula": "KOs2O6", "space_group": "Fd-3m", "property": "sound speeds, the Debye temperature, and rough estimates of the thermal conductivity", "method": {"name": "Christoffel's equation for sound, starting from the crystal as relaxed in vdW-DF3-opt2", "program": "VASP 6.6.1", "run_in": "vdW-DF3-opt2", "by_quantity": ["Debye temperature, longitudinal speed of sound, transverse speed of sound: vdW-DF3-opt2, from the elastic constants"], "in_general": "The elastic constants, from strained cells in the ground state's own method, give the speeds and the Debye temperature. Cahill's model gives the conductivity of a glass, and Slack's formula a rough one for the crystal, with no scattering calculated and the anharmonicity guessed from Poisson's ratio. In our test on 51 measured crystals, with r²SCAN's elastic constants, Slack's was typically off by a factor of 2.6, either way. The ground state's own program gives the stresses. Our own scripts fit the elastic constants to them, and apply the published formulas."}, "caution": "Some of these results are doubtful; see the notes after them.", "structure": {"origin_choice": 2, "cell": {"a": 10.128}, "sites": [["K", "8a", 0.125, 0.125, 0.125], ["Os", "16d", 0.5, 0.5, 0.5], ["O", "48f", 0.4338, 0.125, 0.125]], "relaxed_in": "vdW-DF3-opt2", "starting_structure": "a measured one from the Crystallography Open Database"}, "values": {"longitudinal_sound_speed_of_a_polycrystal_in_km/s": 6.06, "shear_sound_speed_of_a_polycrystal_in_km/s": 3.51, "Debye_mean_of_the_sound_speeds_in_km/s": 3.89, "highest_sound_speed_in_any_direction_in_km/s": 6.25, "lowest_sound_speed_in_any_direction_in_km/s": 3.17, "acoustic_impedance_of_a_polycrystal_in_MRayl": 39.9, "Debye_temperature_from_the_elastic_constants_in_K": 475, "least_lattice_thermal_conductivity_at_300_K_by_Cahill's_model_in_W/(m_K)": 1.06, "lattice_thermal_conductivity_at_300_K_by_Slack's_formula_in_W/(m_K)": null}, "notes_on_the_results": {"notes": ["Sound, from the elastic constants by VASP's vdW-DF3-opt2: in a polycrystal 6.06 km/s lengthwise and 3.51 in shear, from a bulk modulus of 133 GPa, a shear modulus of 81.3 GPa and a density of 6.59 g/cm³. Its acoustic impedance is 39.9 MRayl.", "The three waves' speeds in km/s are 5.80, 3.76 and 3.76 along a. Over all directions they range from 3.17 to 6.25.", "Debye temperature: 475 K, from a mean speed of 3.89 km/s, which is over the single crystal's directions and weights the slowest waves most.", "Cahill's model gives 1.06 W/(m K) at 300 K for the conductivity that its lattice would have as a glass, which is roughly the least that it could have.", "In vdW-DF3-opt2 it is a metal, whose electrons carry and scatter heat, so Slack's estimate is left out.", "A strain moves atoms by up to 0.06 Å, so a constant may depend on the strain's size."]}, "run_times": {"this_calculation": ["The learned potential PET-OMat, finite-difference Hessian to precondition DFT's relaxation, 3 runs (18 atoms): 10 to 14 s each on 4 vCPUs (AMD EPYC), summing to 38 s.", "VASP, vdW-DF3-opt2 relaxation in a fixed cell for the elastic constants, 3 runs (18 atoms, 8×8×8 k-mesh): from 3.4 min (2 steps) to 18 min (5 steps) on 32 vCPUs, summing to 36 min.", "VASP, vdW-DF3-opt2 single point for the elastic constants (18 atoms, 8×8×8 k-mesh): 3.6 min on 32 vCPUs (Intel Xeon).", "Together these used 21 vCPU-hours."]}}